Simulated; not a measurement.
{"material": "amorphous B₀.₆Nb₀.₄O₁.₉ on InGaSb₂", "family": "amorphous insulators on silicon, germanium and other cubic channels", "design": {"channel": "InGaSb2", "host": "B", "guest": "Nb", "share": 0.4, "nitrogen": 0}, "what": "one cell of amorphous B₀.₆Nb₀.₄O₁.₉", "formula": "Nb16B24O76", "method": "Quenched from the melt with the learned potential PET-MAD, which also gave the vibrations, and relaxed with its cell in r²SCAN (our DFT code). The gap with vibrations is from one snapshot, so its difference from the gap at rest is noisy. A gap is at Γ. It passes over one filled level for every 20 anions, and up to as many empty ones that are spread over fewer than ten atoms. The optical permittivity is from r²SCAN in VASP.", "check_against_measurements": {"summary": "This method failed its check, against internal photoemission from one group on 12 channels and photoemission from seven groups on silicon. Between channels, a change in the insulator's conduction edge over the channel's valence edge was 0.68 eV off (root mean square), where 0.5 was allowed and predicting no change gives 0.70. A change of insulator was 0.69 eV off for electrons, against 0.64, and 0.87 for holes, against 0.92. Without silica, both were about twice as far off as predicting no change. Against internal photoemission, the conduction edges of insulators other than silica lay 0.5 eV too low on silicon, on average, and 0.5 eV too high on germanium. Barriers for holes were 0.7 eV too high on average, and Al₂O₃'s and HfO₂'s on silicon 0.9 to 2.3 eV too high. Nine of the alloy channels weren't compared, SiGe among them. The channel's gap, which the barrier for electrons subtracts, is unchecked, as are the density, the permittivity and the bonds.", "properties": {}}, "caveats": ["By our own rule, a cell is partly crystallised if its cations' strongest Bragg peak is over half a perfect crystal's. Glassy ones have 0.15 to 0.4 of it, and some lie between.", "The hybrid's gaps of these glasses can miss those of real films by about 2 eV either way. Silica's is 9.9 eV against a measured 8.9 (Afanas'ev and Stesmans, 2000)."], "quench_ps": 13.8, "partly_crystallised": false, "density_g_cm3": 2.556, "optical_permittivity_zz": 2.479, "gap_ev": {"r2scan": 3.539, "hse06": 4.626, "dielectric_dependent_pbe0": 6.87, "dielectric_dependent_pbe0_with_vibrations": 6.376}, "cations": {"B": {"anions_around": 3.083, "median_bond_angstrom": 1.37}, "Nb": {"anions_around": 5.188, "median_bond_angstrom": 1.933}}, "largest_force_left_ev_angstrom": 0.199, "structure_from_learned_potential": {"lattice_angstrom": [[12.508, 0.0, 0.0], [0.0, 12.508, 0.0], [0.0, 0.0, 12.508]], "sites_fractional": [["O", 0.0028, 0.4145, 0.3742], ["Nb", 0.0899, 0.3038, 0.3285], ["O", 0.396, 0.82, 0.3524], ["B", 0.9543, 0.3041, 0.784], ["B", 0.7248, 0.6581, 0.9835], ["O", 0.8826, 0.3678, 0.0133], ["O", 0.9026, 0.5884, 0.1477], ["B", 0.6986, 0.3027, 0.371], ["B", 0.043, 0.6268, 0.5868], ["O", 0.1974, 0.726, 0.2277], ["O", 0.4599, 0.3657, 0.3662], ["O", 0.3968, 0.526, 0.197], ["O", 0.0474, 0.6959, 0.8667], ["O", 0.968, 0.3613, 0.6922], ["Nb", 0.1686, 0.8077, 0.0976], ["O", 0.9385, 0.9322, 0.5489], ["O", 0.4711, 0.7503, 0.1919], ["Nb", 0.233, 0.1869, 0.1125], ["O", 0.7702, 0.029, 0.5419], ["O", 0.1124, 0.2383, 0.4553], ["O", 0.6853, 0.3924, 0.4298], ["Nb", 0.7546, 0.5145, 0.4932], ["O", 0.2745, 0.4494, 0.6809], ["B", 0.4564, 0.1582, 0.5443], ["O", 0.5183, 0.0983, 0.6117], ["O", 0.9361, 0.122, 0.9286], ["B", 0.851, 0.1709, 0.8768], ["B", 0.203, 0.6779, 0.4805], ["O", 0.836, 0.5388, 0.3728], ["Nb", 0.2167, 0.1462, 0.5383], ["O", 0.1736, 0.097, 0.6578], ["B", 0.3123, 0.5423, 0.7201], ["Nb", 0.5193, 0.6289, 0.5965], ["O", 0.7989, 0.7231, 0.9342], ["O", 0.4755, 0.6869, 0.4643], ["B", 0.564, 0.0046, 0.583], ["O", 0.7307, 0.6632, 0.514], ["O", 0.3658, 0.117, 0.5022], ["O", 0.97, 0.9908, 0.2746], ["O", 0.9815, 0.2078, 0.2761], ["Nb", 0.8362, 0.0451, 0.021], ["O", 0.112, 0.8476, 0.9579], ["Nb", 0.9199, 0.4743, 0.2526], ["O", 0.6454, 0.6968, 0.0463], ["B", 0.3503, 0.9595, 0.1257], ["O", 0.4604, 0.2821, 0.206], ["B", 0.9889, 0.6544, 0.1655], ["Nb", 0.8536, 0.1283, 0.3002], ["O", 0.956, 0.6878, 0.5639], ["O", 0.2666, 0.2879, 0.588], ["O", 0.737, 0.0406, 0.3544], ["O", 0.2919, 0.3261, 0.0953], ["Nb", 0.3496, 0.3948, 0.2217], ["B", 0.4303, 0.8321, 0.2486], ["O", 0.1751, 0.623, 0.3899], ["O", 0.1966, 0.1899, 0.2489], ["O", 0.3223, 0.0632, 0.0967], ["O", 0.8641, 0.2428, 0.796], ["O", 0.6162, 0.2595, 0.3125], ["B", 0.9528, 0.4542, 0.6412], ["O", 0.4893, 0.2613, 0.5228], ["O", 0.3012, 0.8764, 0.074], ["O", 0.9639, 0.9888, 0.086], ["O", 0.0283, 0.3126, 0.863], ["O", 0.5984, 0.993, 0.4777], ["O", 0.073, 0.8167, 0.3981], ["O", 0.033, 0.5278, 0.634], ["O", 0.6067, 0.5156, 0.5773], ["O", 0.7564, 0.1351, 0.9196], ["B", 0.142, 0.6602, 0.2931], ["B", 0.0291, 0.7991, 0.9076], ["B", 0.8757, 0.0192, 0.5188], ["O", 0.0975, 0.4815, 0.9762], ["O", 0.6139, 0.5064, 0.1445], ["O", 0.7932, 0.2502, 0.3672], ["O", 0.448, 0.6033, 0.9947], ["O", 0.4176, 0.9355, 0.2072], ["O", 0.828, 0.8272, 0.4023], ["B", 0.0174, 0.9695, 0.1767], ["Nb", 0.7234, 0.4331, 0.0647], ["B", 0.3874, 0.7466, 0.4303], ["Nb", 0.0385, 0.9492, 0.4163], ["O", 0.2272, 0.3908, 0.3062], ["O", 0.5841, 0.7382, 0.6738], ["O", 0.8059, 0.3993, 0.2049], ["O", 0.6551, 0.329, 0.0106], ["O", 0.5729, 0.9242, 0.6553], ["O", 0.7793, 0.9091, 0.9839], ["O", 0.1043, 0.2141, 0.0444], ["O", 0.4021, 0.5922, 0.6813], ["O", 0.7362, 0.5503, 0.9652], ["O", 0.7424, 0.8361, 0.6399], ["O", 0.9333, 0.8484, 0.8957], ["B", 0.8346, 0.8244, 0.9385], ["B", 0.3079, 0.3844, 0.5996], ["B", 0.5181, 0.2976, 0.2946], ["Nb", 0.1566, 0.6027, 0.9126], ["O", 0.1194, 0.9318, 0.1763], ["O", 0.1606, 0.0237, 0.4465], ["O", 0.854, 0.4728, 0.5945], ["O", 0.02, 0.7367, 0.1069], ["O", 0.0314, 0.3895, 0.1723], ["O", 0.2212, 0.6698, 0.0189], ["O", 0.296, 0.7343, 0.4887], ["B", 0.4453, 0.3482, 0.4755], ["B", 0.7009, 0.021, 0.4544], ["O", 0.8042, 0.1093, 0.1558], ["O", 0.3864, 0.4225, 0.5292], ["B", 0.6357, 0.8354, 0.656], ["Nb", 0.8359, 0.778, 0.5307], ["Nb", 0.0234, 0.35, 0.0125], ["Nb", 0.5201, 0.6263, 0.1086], ["O", 0.2587, 0.5865, 0.8043], ["O", 0.0453, 0.6161, 0.2558], ["O", 0.1448, 0.6642, 0.5721], ["O", 0.9245, 0.083, 0.4449]]}, "structure_after_r2scan": {"lattice_angstrom": [[12.414, -0.071, 0.425], [-0.071, 12.178, 0.457], [0.425, 0.457, 12.76]], "sites_fractional": [["O", 0.9957, 0.402, 0.3387], ["Nb", 0.0891, 0.2926, 0.2956], ["O", 0.3696, 0.8359, 0.3331], ["B", 0.9074, 0.3001, 0.7897], ["B", 0.7339, 0.6835, 0.9772], ["O", 0.887, 0.4161, 0.9952], ["O", 0.9132, 0.595, 0.1195], ["B", 0.6935, 0.2875, 0.3792], ["B", 0.0367, 0.6025, 0.5937], ["O", 0.2115, 0.7163, 0.1977], ["O", 0.436, 0.3407, 0.3748], ["O", 0.4048, 0.5358, 0.1947], ["O", 0.0606, 0.72, 0.8564], ["O", 0.8882, 0.3468, 0.6928], ["Nb", 0.1953, 0.8114, 0.0707], ["O", 0.9692, 0.9129, 0.5757], ["O", 0.4785, 0.7657, 0.194], ["Nb", 0.2515, 0.2038, 0.0719], ["O", 0.837, 0.056, 0.6182], ["O", 0.1316, 0.2288, 0.4227], ["O", 0.6901, 0.3847, 0.423], ["Nb", 0.76, 0.518, 0.4577], ["O", 0.2462, 0.439, 0.6838], ["B", 0.3878, 0.1241, 0.5935], ["O", 0.4611, 0.0693, 0.6493], ["O", 0.9091, 0.1975, 0.0072], ["B", 0.8281, 0.1848, 0.9376], ["B", 0.1799, 0.6812, 0.453], ["O", 0.833, 0.5432, 0.3313], ["Nb", 0.1498, 0.1424, 0.5536], ["O", 0.0264, 0.0905, 0.6295], ["B", 0.3016, 0.5327, 0.6975], ["Nb", 0.5099, 0.639, 0.5643], ["O", 0.8158, 0.7513, 0.9293], ["O", 0.4779, 0.7316, 0.4489], ["B", 0.5595, 0.021, 0.637], ["O", 0.7662, 0.6711, 0.4952], ["O", 0.2815, 0.0976, 0.6134], ["O", 0.0216, 0.975, 0.2886], ["O", 0.9754, 0.1891, 0.2814], ["Nb", 0.8541, 0.0406, 0.0833], ["O", 0.1434, 0.8657, 0.9365], ["Nb", 0.922, 0.4645, 0.2167], ["O", 0.6576, 0.7209, 0.0458], ["B", 0.3656, 0.973, 0.095], ["O", 0.4809, 0.2901, 0.2106], ["B", 0.0022, 0.6575, 0.1383], ["Nb", 0.8594, 0.1006, 0.3496], ["O", 0.9571, 0.681, 0.5961], ["O", 0.1772, 0.2847, 0.6097], ["O", 0.7584, 0.0294, 0.4563], ["O", 0.3252, 0.341, 0.0762], ["Nb", 0.3622, 0.396, 0.2067], ["B", 0.4242, 0.8489, 0.2357], ["O", 0.1571, 0.6194, 0.3651], ["O", 0.1854, 0.19, 0.2011], ["O", 0.3402, 0.0781, 0.0571], ["O", 0.8268, 0.2342, 0.8396], ["O", 0.6054, 0.2424, 0.3389], ["B", 0.9227, 0.4378, 0.6326], ["O", 0.4203, 0.2038, 0.5141], ["O", 0.3309, 0.8839, 0.0449], ["O", 0.0019, 0.0317, 0.1085], ["O", 0.0003, 0.3181, 0.8373], ["O", 0.6495, 0.0784, 0.6043], ["O", 0.126, 0.7914, 0.4373], ["O", 0.0099, 0.501, 0.6474], ["O", 0.6015, 0.5391, 0.5152], ["O", 0.761, 0.0993, 0.9769], ["B", 0.1472, 0.6468, 0.2635], ["B", 0.0533, 0.8235, 0.8987], ["B", 0.9412, 0.0325, 0.577], ["O", 0.1047, 0.4775, 0.9433], ["O", 0.6127, 0.5148, 0.1329], ["O", 0.7882, 0.2316, 0.3738], ["O", 0.4574, 0.6398, 0.9961], ["O", 0.4174, 0.9536, 0.1844], ["O", 0.9048, 0.836, 0.4114], ["B", 0.0589, 0.979, 0.1852], ["Nb", 0.7249, 0.4486, 0.0499], ["B", 0.3751, 0.7559, 0.412], ["Nb", 0.0546, 0.9196, 0.4322], ["O", 0.2256, 0.3861, 0.2737], ["O", 0.588, 0.7229, 0.6494], ["O", 0.799, 0.396, 0.1866], ["O", 0.6669, 0.3403, 0.9959], ["O", 0.5584, 0.909, 0.6616], ["O", 0.8319, 0.8971, 0.0454], ["O", 0.1414, 0.237, 0.9889], ["O", 0.3978, 0.5629, 0.6436], ["O", 0.734, 0.5765, 0.9507], ["O", 0.738, 0.8471, 0.6193], ["O", 0.9594, 0.88, 0.9033], ["B", 0.8668, 0.84, 0.9594], ["B", 0.2514, 0.3663, 0.6068], ["B", 0.5125, 0.2868, 0.3093], ["Nb", 0.1628, 0.6118, 0.8887], ["O", 0.1524, 0.9313, 0.1538], ["O", 0.164, 0.0136, 0.4689], ["O", 0.8601, 0.4661, 0.5487], ["O", 0.0351, 0.7526, 0.0889], ["O", 0.0279, 0.3685, 0.1445], ["O", 0.2284, 0.6689, 0.9922], ["O", 0.2938, 0.6993, 0.4649], ["B", 0.3949, 0.3063, 0.4763], ["B", 0.7494, 0.0502, 0.5617], ["O", 0.8015, 0.0484, 0.2223], ["O", 0.3341, 0.3788, 0.5283], ["B", 0.6313, 0.8294, 0.6444], ["Nb", 0.8572, 0.7797, 0.5405], ["Nb", 0.0128, 0.3465, 0.9813], ["Nb", 0.5251, 0.6465, 0.1073], ["O", 0.2636, 0.5981, 0.774], ["O", 0.0565, 0.6012, 0.219], ["O", 0.1361, 0.6212, 0.5497], ["O", 0.9587, 0.0688, 0.4607]]}, "run_times": ["r²SCAN and HSE06 on the channel's crystal in our DFT code (8 atoms): 296 s on 16 vCPUs (Intel Xeon).", "melt, quench and vibrations of the glass with PET-MAD, 6 runs (116 atoms): 2,376 to 4,167 s each on 4 vCPUs (AMD EPYC).", "r²SCAN relaxation of the glass in our DFT code, 6 runs (116 atoms): 283 to 1,138 s each on 16 vCPUs (AMD EPYC, Intel Xeon).", "levels of the glass in our DFT code, once with HSE06 and twice with dielectric-dependent PBE0, 6 runs (116 atoms): 295 to 1,042 s each on 16 vCPUs (AMD EPYC, Intel Xeon).", "melt and quench of the insulator on the channel with PET-MAD, 10 runs (280 atoms): 1,260 to 12,471 s each on 16 vCPUs (AMD EPYC).", "r²SCAN relaxation of the stack in our DFT code, 10 runs (280 atoms): 520 to 901 s each on 16 vCPUs (AMD EPYC, Intel Xeon)."]}